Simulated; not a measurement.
{"formula": "LiAlSi2O6·H2O", "space_group": "P1", "property": "band gap under pressure", "method": {"name": "r²SCAN, from cells of slightly less and more volume with the shape and atoms relaxed, at 0 K", "program": "dft", "known_error": "In our tests of r²SCAN on nine mostly stiff crystals without moments, the gap's dE/d ln V was on average 1.0 eV from the measured one and its dE/dP 7 meV per GPa, though a soft crystal's error per GPa can be many times that."}, "notes": ["The remaining notes are on the crystal's structure and ground state.", "The gap in r²SCAN is typically 20 to 30% too narrow, by our tests."], "caution": "The crystal's structure or ground state is in some doubt; see the notes after the results.", "values": {"gap_slope_with_pressure_meV_per_GPa": 78.4, "gap_slope_with_log_volume_eV": -4.43, "least_direct_gap_slope_with_log_volume_eV": -4.61, "hydrostatic_bulk_modulus_GPa": 56.5}, "structure": {"cell": {"a": 4.932, "b": 7.627, "c": 8.593, "alpha": 114.5, "beta": 90.02, "gamma": 90.13}, "sites": [["Li", "1a", 0, 0, 0], ["Li", "1a", 0.4977, 0.7185, 0.386], ["Al", "1a", 0.0086, 0.9348, 0.3195], ["Al", "1a", 0.496, 0.9648, 0.7994], ["H", "1a", 0.2962, 0.3791, 0.217], ["H", "1a", 0.4366, 0.3867, 0.379], ["H", "1a", 0.7936, 0.3356, 0.1704], ["H", "1a", 0.9391, 0.33, 0.0103], ["Si", "1a", 0.4286, 0.3851, 0.8073], ["Si", "1a", 0.5089, 0.8082, 0.0793], ["Si", "1a", 0.9305, 0.3687, 0.5957], ["Si", "1a", 0.9962, 0.7742, 0.5921], ["O", "1a", 0.0319, 0.1793, 0.4408], ["O", "1a", 0.1127, 0.4141, 0.7668], ["O", "1a", 0.3173, 0.8252, 0.6113], ["O", "1a", 0.3307, 0.8384, 0.2468], ["O", "1a", 0.3727, 0.9137, 0.9687], ["O", "1a", 0.457, 0.43, 0.2885], ["O", "1a", 0.4536, 0.2076, 0.858], ["O", "1a", 0.5337, 0.5772, 0.9658], ["O", "1a", 0.612, 0.3544, 0.64], ["O", "1a", 0.8112, 0.8936, 0.1378], ["O", "1a", 0.8403, 0.9011, 0.7698], ["O", "1a", 0.869, 0.8131, 0.4351], ["O", "1a", 0.9568, 0.2873, 0.1012], ["O", "1a", 0.9549, 0.5461, 0.54]], "relaxed_in": "r²SCAN", "starting_structure": "a measured one from the Crystallography Open Database"}, "ground_state": {"method": "r²SCAN", "program": "dft", "energy_above_hull_meV_per_atom": 2, "band_gap_eV": 5.65, "magnetic_order": "none"}, "notes_on_the_results": {"notes": ["With 2% less and more volume (steps of 0.02 in ln V), and the shape and atoms relaxed, the pressure changes by +1.09 and −1.17 GPa, which is a bulk modulus of 56.5 GPa. Each 1% of volume changes a by 0.37%, b by 0.28% and c by 0.28%, and the angles too.", "The r²SCAN gap changes by +93 meV when squeezed and by −85 meV when stretched, so dE/d ln V is −4.43 eV and dE/dP is 78.4 meV per GPa.", "The least direct gap changes by +94 meV when squeezed and by −90 meV when stretched, so its dE/d ln V is −4.61 eV and its dE/dP is 81.6 meV per GPa.", "The remaining notes are on the crystal's structure and ground state.", "Learned potentials relaxed some other structures of this formula and put them higher, and DFT didn't calculate them, so one may still be lower."]}, "run_times": {"this_property": ["r²SCAN relaxation in a fixed cell, 11 runs (26 atoms, 144 k-points): from 44 s (3 steps) to 90 s (7 steps) on 16 vCPUs (AMD EPYC), summing to 11 min.", "r²SCAN single point with band energies, 3 runs (26 atoms, 36 k-points): from 16 s (bands at 74 k-points) to 21 s (bands at 83 k-points) on 16 vCPUs (AMD EPYC), summing to 56 s.", "Together these used 3.3 vCPU-hours."]}}